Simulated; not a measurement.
{"series": "Be at the interfaces of Cu (fcc)", "what_changes": "the other material or the faces that meet", "about": "These values are gathered from the members' own records, and the series may have further members that aren't given here. A pair of members is compared in the methods that have both. The methods disagree on it if two put it in opposite orders, each by more than any stated margin, and it's otherwise too close to tell if one is within that margin. Signs are counted likewise. A percentage is null where the mean size is within the margin. Agreement between methods doesn't show that they're right.", "quantities": [{"quantity": "segregation energy, in eV: the guest's lowest form at the interface less its lowest in the bulk, so negative where it's bound", "methods_and_checks": ["r²SCAN relaxations, from a learned potential's search, with the other methods as single points on those structures, scaled to their own lattices. They're at 0 K, with one guest in a small periodic cell. In our tests on 6 cases at interfaces, twice the area moved the lowest segregation energy by 0.04 eV on average (8% of the mean size, and at most 0.11 eV), and the change in the work of separation by 0.07 eV on average (8% of the mean size, and at most 0.18 eV). Harder searches on other potentials found a form over 0.05 eV lower, in the bulk or at the interface, in none of 20 random cases, and on the faces in 4 of 20. None of those tests had a compound wire or SiO2. Too few measurements could be compared to pass or fail our segregation energies at interfaces. Against the only one, a loosely measured enthalpy at Al's interface with Al₂O₃, r²SCAN bound the guest too weakly, by 57% of the measured size."], "members": [{"member": "coincidence interface of Cu(111) with N-terminated TiN(111)", "r²SCAN": -0.91, "PBEsol": -0.98, "RPBE": -1.05}, {"member": "coincidence interface of Cu(111) with β-Si3N4(0001)", "r²SCAN": -0.5, "PBEsol": -0.5, "RPBE": -0.52}, {"member": "coincidence interface of Cu(111) with Ru(0001)", "r²SCAN": -0.28, "PBEsol": -0.26, "RPBE": -0.24}, {"member": "coincidence interface of Cu(111) with bcc Ta(110)", "r²SCAN": -0.27, "PBEsol": -0.24, "RPBE": -0.21}], "agreement": {"margin": 0.05, "all methods": {"on_each_member's_sign": {"agree": 4, "disagree": 0}, "on_each_pair's_order": {"agree": 5, "disagree": 0, "too_close_to_tell": 1}}, "PBEsol against r²SCAN": {"on_each_member's_sign": {"agree": 4, "disagree": 0}, "on_each_pair's_order": {"agree": 5, "disagree": 0, "too_close_to_tell": 1}, "mean_difference": -0.005, "mean_absolute_difference_as_percent_of_the_mean_size": 6.1, "mean_absolute_difference_in_changes_between_members_as_percent_of_their_mean_size": 15.0}, "RPBE against r²SCAN": {"on_each_member's_sign": {"agree": 4, "disagree": 0}, "on_each_pair's_order": {"agree": 5, "disagree": 0, "too_close_to_tell": 1}, "mean_difference": -0.015, "mean_absolute_difference_as_percent_of_the_mean_size": 13.3, "mean_absolute_difference_in_changes_between_members_as_percent_of_their_mean_size": 30.8}}}, {"quantity": "change in the ideal work of separation, in eV for each guest, when the interface is parted into two free faces, with the guest on the face of the wire", "methods_and_checks": ["r²SCAN relaxations, from a learned potential's search, with the other methods as single points on those structures, scaled to their own lattices. They're at 0 K, with one guest in a small periodic cell. In our tests on 6 cases at interfaces, twice the area moved the lowest segregation energy by 0.04 eV on average (8% of the mean size, and at most 0.11 eV), and the change in the work of separation by 0.07 eV on average (8% of the mean size, and at most 0.18 eV). Harder searches on other potentials found a form over 0.05 eV lower, in the bulk or at the interface, in none of 20 random cases, and on the faces in 4 of 20. None of those tests had a compound wire or SiO2. This sort missed its lab check, of the sign of a guest's effect on adhesion. With the guest in the lowest form that counted on either face, r²SCAN (in some cases r²SCAN+rVV10) had the right sign in 12 of 13 cases where it lowers a measured adhesion, and in 6 of 11 where it raises one (3 of 11 before we found values on oxides' faces unsound, and stopped counting them). With the guest kept on the wire's face those were 9 of 13 and 9 of 11. Most of the measurements are loose, and a bare face can be far more reactive than a real one."], "members": [{"member": "coincidence interface of Cu(111) with N-terminated TiN(111)", "r²SCAN": 0.92, "PBEsol": 0.98, "RPBE": 1.06}, {"member": "coincidence interface of Cu(111) with Ru(0001)", "note": "The clean Cu parts more easily within itself, so this isn't where the joint would break, and its own atoms may also gain by staying on the other face.", "r²SCAN": 0.29, "PBEsol": 0.27, "RPBE": 0.25}, {"member": "coincidence interface of Cu(111) with bcc Ta(110)", "note": "The clean Cu parts more easily within itself, so this isn't where the joint would break, and its own atoms may also gain by staying on the other face.", "r²SCAN": 0.29, "PBEsol": 0.25, "RPBE": 0.22}], "agreement": {"margin": 0.05, "all methods": {"on_each_member's_sign": {"agree": 3, "disagree": 0}, "on_each_pair's_order": {"agree": 2, "disagree": 0, "too_close_to_tell": 1}}, "PBEsol against r²SCAN": {"on_each_member's_sign": {"agree": 3, "disagree": 0}, "on_each_pair's_order": {"agree": 2, "disagree": 0, "too_close_to_tell": 1}, "mean_difference": 0.0, "mean_absolute_difference_as_percent_of_the_mean_size": 8.0, "mean_absolute_difference_in_changes_between_members_as_percent_of_their_mean_size": 15.9}, "RPBE against r²SCAN": {"on_each_member's_sign": {"agree": 3, "disagree": 0}, "on_each_pair's_order": {"agree": 2, "disagree": 0, "too_close_to_tell": 1}, "mean_difference": 0.01, "mean_absolute_difference_as_percent_of_the_mean_size": 16.7, "mean_absolute_difference_in_changes_between_members_as_percent_of_their_mean_size": 33.3}}}, {"quantity": "change in the ideal work of separation, in eV for each guest, when the interface is parted into two free faces, with the guest on the face of the other material", "methods_and_checks": ["r²SCAN relaxations, from a learned potential's search, with the other methods as single points on those structures, scaled to their own lattices. They're at 0 K, with one guest in a small periodic cell. In our tests on 6 cases at interfaces, twice the area moved the lowest segregation energy by 0.04 eV on average (8% of the mean size, and at most 0.11 eV), and the change in the work of separation by 0.07 eV on average (8% of the mean size, and at most 0.18 eV). Harder searches on other potentials found a form over 0.05 eV lower, in the bulk or at the interface, in none of 20 random cases, and on the faces in 4 of 20. None of those tests had a compound wire or SiO2. This sort missed its lab check, of the sign of a guest's effect on adhesion. With the guest in the lowest form that counted on either face, r²SCAN (in some cases r²SCAN+rVV10) had the right sign in 12 of 13 cases where it lowers a measured adhesion, and in 6 of 11 where it raises one (3 of 11 before we found values on oxides' faces unsound, and stopped counting them). With the guest kept on the wire's face those were 9 of 13 and 9 of 11. Most of the measurements are loose, and a bare face can be far more reactive than a real one."], "members": [{"member": "coincidence interface of Cu(111) with N-terminated TiN(111)", "r²SCAN": -1.78, "RPBE": -1.11}, {"member": "coincidence interface of Cu(111) with Ru(0001)", "note": "The clean Cu parts more easily within itself, so this isn't where the joint would break, and its own atoms may also gain by staying on the other face.", "r²SCAN": 0.54, "PBEsol": 0.61, "RPBE": 0.53}, {"member": "coincidence interface of Cu(111) with bcc Ta(110)", "note": "The clean Cu parts more easily within itself, so this isn't where the joint would break, and its own atoms may also gain by staying on the other face.", "r²SCAN": 0.87, "PBEsol": 0.97}]}]}